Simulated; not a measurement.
{"series": "The ions of RhFₙ(OH), in the gas", "what_changes": "the number of F ligands, n", "about": "These values are gathered from the members' own records, and the series may have further members that aren't given here. A pair of members is compared in the methods that have both. The methods disagree on it if two put it in opposite orders, each by more than any stated margin, and it's otherwise too close to tell if one is within that margin. Signs are counted likewise. A percentage is null where the mean size is within the margin. Agreement between methods doesn't show that they're right.", "quantities": [{"quantity": "the vertical ionisation energy, in eV", "methods_and_checks": ["Single points in PySCF, in a triple-zeta basis with diffuse functions (quadruple zeta for CCSD(T)), on ωB97X-D3(BJ) structures, with a shared spin–orbit shift and, unless the value is vertical, zero-point energy. A member may never have been made. The check that follows covers only the members that are marked as within it. On 24 measured vertical ionisation energies of transition metals' compounds (d⁰ and d¹⁰ halides and oxides, metallocenes and two carbonyls), ωB97M-V is off by a mean of 0.22 eV (2.3%), which passes the limit of 5% that was set beforehand, as do its trends."], "members": [{"member": "Rh(OH)", "ωB97M-V": 8.46, "PBE0-D3(BJ)": 8.31, "r²SCAN-D4": 8.24, "B2GP-PLYP-D3(BJ)": 8.51, "CCSD(T)": 8.41}, {"member": "RhF(OH)", "note": "In the reference determinant of CCSD(T), RhF(OH)⁺ at the neutral's structure is a mixture of spins (⟨S²⟩ is 2.28, against 2.00 for a pure triplet), which makes CCSD(T) and B2GP-PLYP-D3(BJ) less sure.", "ωB97M-V": 10.15, "PBE0-D3(BJ)": 10.04, "r²SCAN-D4": 9.75, "B2GP-PLYP-D3(BJ)": 10.54, "CCSD(T)": 10.2}, {"member": "RhF2(OH)", "ωB97M-V": 11.01, "PBE0-D3(BJ)": 10.77, "r²SCAN-D4": 10.44, "B2GP-PLYP-D3(BJ)": 10.71, "CCSD(T)": 10.9}], "agreement": {"margin": 0.05, "all methods": {"on_each_member's_sign": {"agree": 3, "disagree": 0}, "on_each_pair's_order": {"agree": 3, "disagree": 0}}, "PBE0-D3(BJ) against ωB97M-V": {"on_each_member's_sign": {"agree": 3, "disagree": 0}, "on_each_pair's_order": {"agree": 3, "disagree": 0}, "mean_difference": -0.167, "mean_absolute_difference_as_percent_of_the_mean_size": 1.7, "mean_absolute_difference_in_changes_between_members_as_percent_of_their_mean_size": 5.1}, "r²SCAN-D4 against ωB97M-V": {"on_each_member's_sign": {"agree": 3, "disagree": 0}, "on_each_pair's_order": {"agree": 3, "disagree": 0}, "mean_difference": -0.397, "mean_absolute_difference_as_percent_of_the_mean_size": 4.0, "mean_absolute_difference_in_changes_between_members_as_percent_of_their_mean_size": 13.7}, "B2GP-PLYP-D3(BJ) against ωB97M-V": {"on_each_member's_sign": {"agree": 3, "disagree": 0}, "on_each_pair's_order": {"agree": 3, "disagree": 0}, "mean_difference": 0.0467, "mean_absolute_difference_as_percent_of_the_mean_size": 2.5, "mean_absolute_difference_in_changes_between_members_as_percent_of_their_mean_size": 27.1}, "CCSD(T) against ωB97M-V": {"on_each_member's_sign": {"agree": 3, "disagree": 0}, "on_each_pair's_order": {"agree": 3, "disagree": 0}, "mean_difference": -0.0367, "mean_absolute_difference_as_percent_of_the_mean_size": 0.7, "mean_absolute_difference_in_changes_between_members_as_percent_of_their_mean_size": 6.3}}}, {"quantity": "the adiabatic ionisation energy, in eV", "methods_and_checks": ["Single points in PySCF, in a triple-zeta basis with diffuse functions (quadruple zeta for CCSD(T)), on ωB97X-D3(BJ) structures, with a shared spin–orbit shift and, unless the value is vertical, zero-point energy. A member may never have been made. Each ion has the lowest form that any start reached. Other isomers weren't searched for, and may lie lower. The check that follows covers only the members that are marked as within it. On 23 measured adiabatic ionisation energies of transition metals' compounds (small oxides, carbonyls, Cp compounds and three monofluorides), ωB97M-V is off by a mean of 0.22 eV (2.9%), which passes the limit of 5% that was set beforehand, as do its trends."], "members": [{"member": "Rh(OH)", "note": "The doublet of Rh(OH)⁺ lies too close to its quartet to be sure of its spin.", "ωB97M-V": 8.42, "PBE0-D3(BJ)": 8.28, "r²SCAN-D4": 8.22, "B2GP-PLYP-D3(BJ)": 8.39, "CCSD(T)": 8.37}, {"member": "RhF(OH)", "ωB97M-V": 9.92, "PBE0-D3(BJ)": 9.82, "r²SCAN-D4": 9.64, "B2GP-PLYP-D3(BJ)": 9.87, "CCSD(T)": 9.95}, {"member": "RhF2(OH)", "note": "The methods disagree on the spin of RhF2(OH)⁺: the quartet is lower in r²SCAN-D4, by up to 0.02 eV. The relaxed RhF2(OH)⁺ is taken as the doublet in every method.", "ωB97M-V": 10.67, "PBE0-D3(BJ)": 10.54, "r²SCAN-D4": 10.33, "B2GP-PLYP-D3(BJ)": 10.44, "CCSD(T)": 10.58}], "agreement": {"margin": 0.05, "all methods": {"on_each_member's_sign": {"agree": 3, "disagree": 0}, "on_each_pair's_order": {"agree": 3, "disagree": 0}}, "PBE0-D3(BJ) against ωB97M-V": {"on_each_member's_sign": {"agree": 3, "disagree": 0}, "on_each_pair's_order": {"agree": 3, "disagree": 0}, "mean_difference": -0.123, "mean_absolute_difference_as_percent_of_the_mean_size": 1.3, "mean_absolute_difference_in_changes_between_members_as_percent_of_their_mean_size": 1.8}, "r²SCAN-D4 against ωB97M-V": {"on_each_member's_sign": {"agree": 3, "disagree": 0}, "on_each_pair's_order": {"agree": 3, "disagree": 0}, "mean_difference": -0.273, "mean_absolute_difference_as_percent_of_the_mean_size": 2.8, "mean_absolute_difference_in_changes_between_members_as_percent_of_their_mean_size": 6.2}, "B2GP-PLYP-D3(BJ) against ωB97M-V": {"on_each_member's_sign": {"agree": 3, "disagree": 0}, "on_each_pair's_order": {"agree": 3, "disagree": 0}, "mean_difference": -0.103, "mean_absolute_difference_as_percent_of_the_mean_size": 1.1, "mean_absolute_difference_in_changes_between_members_as_percent_of_their_mean_size": 8.9}, "CCSD(T) against ωB97M-V": {"on_each_member's_sign": {"agree": 3, "disagree": 0}, "on_each_pair's_order": {"agree": 3, "disagree": 0}, "mean_difference": -0.0367, "mean_absolute_difference_as_percent_of_the_mean_size": 0.6, "mean_absolute_difference_in_changes_between_members_as_percent_of_their_mean_size": 5.3}}}, {"quantity": "the adiabatic electron affinity, in eV", "methods_and_checks": ["Single points in PySCF, in a triple-zeta basis with diffuse functions (quadruple zeta for CCSD(T)), on ωB97X-D3(BJ) structures, with a shared spin–orbit shift and, unless the value is vertical, zero-point energy. A member may never have been made. Each ion has the lowest form that any start reached. Other isomers weren't searched for, and may lie lower. The check that follows covers only the members that are marked as within it. On 36 measured adiabatic electron affinities of transition metals' compounds (mostly oxides and carbonyls, with only two halides), ωB97M-V is off by a mean of 0.20 eV (9.8%), which passes the limit of 12% that was set beforehand, as do its trends."], "members": [{"member": "Rh(OH)", "note": "The methods disagree on the spin of Rh(OH)⁻: the quartet is lower in B2GP-PLYP-D3(BJ), by up to 0.02 eV. The relaxed Rh(OH)⁻ is taken as the doublet in every method. In ωB97M-V, Rh(OH)⁻ is a mixture of spins (⟨S²⟩ is 1.22, against 0.75 for a pure doublet), and no energy is corrected for that.", "ωB97M-V": 0.93, "PBE0-D3(BJ)": 0.99, "r²SCAN-D4": 1.13, "B2GP-PLYP-D3(BJ)": 0.96, "CCSD(T)": 1.12}, {"member": "RhF(OH)", "ωB97M-V": 2.2, "PBE0-D3(BJ)": 2.11, "r²SCAN-D4": 2.24, "B2GP-PLYP-D3(BJ)": 2.32, "CCSD(T)": 2.38}, {"member": "RhF2(OH)", "ωB97M-V": 3.24, "PBE0-D3(BJ)": 2.9, "r²SCAN-D4": 2.66, "B2GP-PLYP-D3(BJ)": 2.98, "CCSD(T)": 3.07}], "agreement": {"margin": 0.05, "all methods": {"on_each_member's_sign": {"agree": 3, "disagree": 0}, "on_each_pair's_order": {"agree": 3, "disagree": 0}}, "PBE0-D3(BJ) against ωB97M-V": {"on_each_member's_sign": {"agree": 3, "disagree": 0}, "on_each_pair's_order": {"agree": 3, "disagree": 0}, "mean_difference": -0.123, "mean_absolute_difference_as_percent_of_the_mean_size": 7.7, "mean_absolute_difference_in_changes_between_members_as_percent_of_their_mean_size": 17.3}, "r²SCAN-D4 against ωB97M-V": {"on_each_member's_sign": {"agree": 3, "disagree": 0}, "on_each_pair's_order": {"agree": 3, "disagree": 0}, "mean_difference": -0.113, "mean_absolute_difference_as_percent_of_the_mean_size": 12.9, "mean_absolute_difference_in_changes_between_members_as_percent_of_their_mean_size": 33.8}, "B2GP-PLYP-D3(BJ) against ωB97M-V": {"on_each_member's_sign": {"agree": 3, "disagree": 0}, "on_each_pair's_order": {"agree": 3, "disagree": 0}, "mean_difference": -0.0367, "mean_absolute_difference_as_percent_of_the_mean_size": 6.4, "mean_absolute_difference_in_changes_between_members_as_percent_of_their_mean_size": 16.5}, "CCSD(T) against ωB97M-V": {"on_each_member's_sign": {"agree": 3, "disagree": 0}, "on_each_pair's_order": {"agree": 3, "disagree": 0}, "mean_difference": 0.0667, "mean_absolute_difference_as_percent_of_the_mean_size": 8.5, "mean_absolute_difference_in_changes_between_members_as_percent_of_their_mean_size": 15.6}}}, {"quantity": "the peak of the total cross section for ionisation by electrons, in Å²", "methods_and_checks": ["The binary-encounter-Bethe (BEB) model, on PySCF's Hartree–Fock orbitals with its threshold moved to DFT's ionisation energy, or on G₀W₀'s levels from ωB97X-D3(BJ). Both have core potentials beyond Ne. On 1 measured peak cross section of a transition metal's compound, BEB on Hartree–Fock's levels is off by 0.30 Å² (2.0%), but that is too few to judge."], "members": [{"member": "Rh(OH)", "BEB on Hartree–Fock's levels": 7.98, "BEB on G₀W₀'s levels": 9.91}, {"member": "RhF(OH)", "BEB on Hartree–Fock's levels": 7.24, "BEB on G₀W₀'s levels": 9.08}, {"member": "RhF2(OH)", "BEB on Hartree–Fock's levels": 7.6, "BEB on G₀W₀'s levels": 9.69}], "agreement": {"BEB on G₀W₀'s levels against BEB on Hartree–Fock's levels": {"on_each_member's_sign": {"agree": 3, "disagree": 0}, "on_each_pair's_order": {"agree": 3, "disagree": 0}, "mean_difference": 1.95, "mean_absolute_difference_as_percent_of_the_mean_size": 25.7, "mean_absolute_difference_in_changes_between_members_as_percent_of_their_mean_size": 33.8}}}, {"quantity": "the mean static electronic polarisability, in Å³", "methods_and_checks": ["ωB97M-V without its VV10 term, in PySCF, with all electrons in x2c-TZVPPall and diffuse functions. The polarisability is the electronic part alone, from the dipole in small static fields. The check that follows covers only the members that are marked as within it. On 16 measured polarisabilities (of hydrides, halides, three metallocenes and OsO4), ωB97M-V is off by a mean of 0.31 Å³ (3.6%), which passes the limit of 6% that was set beforehand, as do its trends."], "members": [{"member": "Rh(OH)", "ωB97M-V": 5.57}, {"member": "RhF(OH)", "ωB97M-V": 5.58}, {"member": "RhF2(OH)", "ωB97M-V": 6.14}]}]}